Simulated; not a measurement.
{"formula": "K2CuBr3", "space_group": "Pnma", "property": "effective masses", "method": {"name": "r²SCAN+rVV10 without spin–orbit coupling or phonons, as the bare bands' conductivity masses, averaged over each edge's carriers at 300 K", "program": "The DFT code and BoltzTraP2 26.3.1", "known_error": "We have no test on bands as narrow as its holes', whose masses depend strongly on the functional, and whose real carriers often hop as small polarons, while in our tests the electrons' masses of 12 semiconductors were 8% off HSE06's."}, "notes": ["A carrier's mass is the harmonic mean over directions.", "The distance to the next band is the least at one k-point, among the states within 0.1 eV of the edge.", "The remaining notes are on the crystal's structure and ground state.", "r²SCAN binds monovalent Cu in halides too weakly against divalent Cu and the metal, by 0.3 to 0.5 eV for each Cu atom in our tests against measurement. So it makes the real CuCl, CuBr and CuI unstable, and halides with less Cu too stable.", "r²SCAN+rVV10 puts Cu's and Ag's filled d levels too high, so such a compound's gap is typically 1 to 2 eV too narrow, and can close."], "structure": {"cell": {"a": 12.457, "b": 4.255, "c": 13.088}, "sites": [["K", "4c", 0.0142, 0.25, 0.1773], ["K", "4c", 0.1772, 0.25, 0.5163], ["Cu", "4c", 0.2554, 0.25, 0.8036], ["Br", "4c", 0.131, 0.25, 0.948], ["Br", "4c", 0.2774, 0.25, 0.2093], ["Br", "4c", 0.4421, 0.25, 0.8624]], "relaxed_in": "r²SCAN+rVV10", "starting_structure": "a calculated one from the Materials Project"}, "values": {"electron_mass_mₑ": 0.36, "electron_masses_by_direction_mₑ": {"along b": 0.29, "along c": 0.41, "along a": 0.41}, "electron_density_of_states_mass_mₑ": 0.36, "effective_density_of_conduction_states_at_300_K_per_cm3": 5.4e+18, "conduction_bottom_at": "Γ", "distance_to_the_next_conduction_band_eV": 0.71, "hole_mass_mₑ": 5.1, "hole_masses_by_direction_mₑ": {"along b": 1.9, "along a": 33, "along c": 36}, "hole_density_of_states_mass_mₑ": 13, "effective_density_of_valence_states_at_300_K_per_cm3": 1.1e+21, "valence_top_at": "Γ", "distance_to_the_next_valence_band_eV": 0.0}, "ground_state": {"method": "r²SCAN+rVV10", "program": "dft", "energy_above_hull_meV_per_atom": 3, "magnetic_order": "none"}, "notes_on_the_results": {"notes": ["Two bands meet at the valence top."]}, "run_times": {"this_property": ["r²SCAN+rVV10 single point with band energies, 6 runs (24 atoms, 12 k-points): from 14 s (bands at 24 k-points) to 1.7 min (bands at 320 k-points) on 16 vCPUs (AMD EPYC), summing to 3.9 min.", "r²SCAN+rVV10 single point with band energies (24 atoms, 12 k-points, bands at 1 k-point): 20 s on 4 vCPUs (AMD EPYC).", "BoltzTraP2, band interpolation and Boltzmann transport (24 atoms, 14 bands, 184 irreducible k-points): 12 s on 4 vCPUs (AMD EPYC).", "Together these used 64 vCPU-minutes."]}}